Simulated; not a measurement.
{"formula": "Cu2Al2SeS3", "space_group": "C2", "property": "Seebeck coefficient against doping and temperature", "of": {"carriers": "holes"}, "method": {"name": "Boltzmann equation at a constant relaxation time, on r²SCAN's bands with spin–orbit coupling", "program": "The DFT code and BoltzTraP2 26.3.1"}, "notes": ["BoltzTraP2 interpolated the bands from 297 k-points that symmetry leaves distinct, and misses further points near the edges by about 1 meV.", "Each mass is that of one parabolic band with as many holes and the same conductivity or Seebeck coefficient.", "The values without an axis are for grains of all orientations side by side. In so low a symmetry the axes are the conductivity's principal ones, which are found anew at each doping and temperature.", "While one sign of carrier conducts, the coefficient depends on how the relaxation time changes with energy, and not on its length. The second set of values has scattering in proportion to the density of states, which in doped crystals missed measurements by more, nearly always falling short, and sometimes had the wrong sign.", "Doping only moves the Fermi level in the static crystal's bands, which is crude at 10²¹ per cm³. Phonon drag and polarons are left out, and whether the crystal can be so doped or so heated isn't calculated.", "The remaining notes are on the crystal's structure and ground state.", "r²SCAN puts Cu's and Ag's filled d levels too high, so such a compound's gap is typically 0.6 to 1.1 eV too narrow, and can close."], "caution": "Some of these results are doubtful; see the notes after them.", "structure": {"cell": {"a": 11.871, "b": 5.365, "c": 5.369, "beta": 116.57}, "sites": [["Cu", "4c", 0.1321, 0, 0.8676], ["Al", "4c", 0.1274, 0.5205, 0.3839], ["Se", "2a", 0, 0.2625, 0], ["S", "2b", 0, 0.7578, 0.5], ["S", "4c", 0.2501, 0.2652, 0.7413]], "relaxed_in": "r²SCAN", "starting_structure": "a calculated one from the Open Quantum Materials Database"}, "values": {"net_doping_per_cm3": [1e+18, 1e+19, 1e+20, 1e+21], "seebeck_coefficient_microvolt_per_K": {"300 K": [538, 344, 176, 86], "600 K": [695, 498, 309, 163], "900 K": [784, 586, 391, 214]}, "seebeck_coefficient_with_scattering_by_density_of_states_microvolt_per_K": {"300 K": [444, 250, 87, 1], "600 K": [571, 374, 185, 42], "900 K": [658, 459, 265, 96]}, "seebeck_coefficient_by_axis_microvolt_per_K": {"best conducting": {"300 K": [528, 333, 164, 70], "600 K": [671, 474, 285, 140], "900 K": [760, 562, 367, 193]}, "second": {"300 K": [555, 360, 190, 93], "600 K": [713, 516, 326, 175], "900 K": [800, 602, 406, 226]}, "third": {"300 K": [557, 363, 200, 114], "600 K": [737, 539, 350, 192], "900 K": [816, 618, 422, 236]}}, "conductivity_over_relaxation_time_1e18_per_ohm_m_s": {"300 K": [0.023, 0.23, 2.1, 14], "600 K": [0.016, 0.16, 1.5, 12], "900 K": [0.011, 0.11, 1.1, 9.6]}, "conductivity_over_relaxation_time_by_axis_1e18_per_ohm_m_s": {"best conducting": {"300 K": [0.043, 0.42, 3.6, 20], "600 K": [0.025, 0.25, 2.3, 16], "900 K": [0.016, 0.16, 1.5, 13]}, "second": {"300 K": [0.018, 0.17, 1.6, 13], "600 K": [0.013, 0.13, 1.3, 11], "900 K": [0.01, 0.1, 1.0, 9.4]}, "third": {"300 K": [0.0098, 0.097, 0.9, 8.8], "600 K": [0.0085, 0.085, 0.84, 7.9], "900 K": [0.0073, 0.073, 0.72, 6.8]}}, "fermi_level_below_the_valence_band_top_eV": {"300 K": [-0.09, -0.03, 0.04, 0.16], "600 K": [-0.27, -0.15, -0.03, 0.12], "900 K": [-0.49, -0.31, -0.13, 0.07]}, "conductivity_mass_in_electron_masses": {"300 K": [1.2, 1.2, 1.4, 2.0], "600 K": [1.8, 1.8, 1.9, 2.4], "900 K": [2.5, 2.5, 2.6, 2.9]}, "seebeck_mass_in_electron_masses": {"300 K": [1.4, 1.4, 1.7, 3.0], "600 K": [2.4, 2.4, 2.5, 3.4], "900 K": [3.2, 3.2, 3.2, 3.6]}, "highest_power_factor_over_relaxation_time_1e10_W_per_m_K2_s": {"300 K": 10, "600 K": 31, "900 K": 44}, "doping_at_that_power_factor_per_cm3": {"300 K": 1e+21, "600 K": 1e+21, "900 K": 1e+21}, "seebeck_coefficient_at_that_power_factor_microvolt_per_K": {"300 K": 86, "600 K": 163, "900 K": 214}, "with_a_coefficient_of_at_least_100_microvolt_per_K": {"highest_power_factor_over_relaxation_time_1e10_W_per_m_K2_s": {"300 K": 8.7}, "doping_at_that_power_factor_per_cm3": {"300 K": 5e+20}, "seebeck_coefficient_at_that_power_factor_microvolt_per_K": {"300 K": 100}}, "gap_of_these_bands_eV": 2.01}, "ground_state": {"method": "r²SCAN", "program": "dft", "energy_above_hull_meV_per_atom": 5, "magnetic_order": "none"}, "notes_on_the_results": {"notes": ["The bands have a gap of 2.01 eV, against a gap of 2.02 eV without spin–orbit coupling.", "Within 0.3 eV of their top, the valence bands have maxima at Γ (one valley), at Γ (one valley, 0.16 eV lower) and at Γ (one valley, 0.23 eV lower).", "The highest power factor is sought among the dopings of 10¹⁷ to 10²¹ per cm³ that give the coefficient the carriers' own sign, and leave the Fermi level within 0.5 eV of the gap. At 300, 600 and 900 K it is still rising at one of those limits. At 300 K its coefficient is under 100 μV/K in size, so the carriers' own conduction of heat would leave a poor thermoelectric."], "on_the_method": {"known_error": "In our only tests with gaps over 1 eV in r²SCAN, on three oxides and TiCoSb, whose gaps reach 2.2 eV, it fell short of all 14 measured coefficients, typically by a third."}}, "run_times": {"this_property": ["r²SCAN+SOC single point with band energies, 3 runs (8 atoms, 60 k-points): from 19 s (bands at 72 k-points) to 35 s (bands at 173 k-points) on 16 vCPUs (AMD EPYC), summing to 73 s.", "BoltzTraP2, band interpolation and Boltzmann transport (8 atoms, 18 bands, 297 irreducible k-points): 8 s on 4 vCPUs (AMD EPYC).", "BoltzTraP2, band interpolation and search for valleys (8 atoms, 18 bands, 297 irreducible k-points): 4 s on 4 vCPUs (AMD EPYC).", "Together these used 20 vCPU-minutes."]}}